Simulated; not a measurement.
{"molecule": "Ta(NMe2)5", "what": "The cross section and rate for the ionisation of pentakis(dimethylamido)tantalum (PDMAT) by electrons, with its polarisability, in the gas", "formula": "C10H30N5Ta", "ligands": {"NMe2": "dimethylamido"}, "about": "Each species is calculated as one molecule in vacuum, in its lowest form found. Molecules are chosen to fill series, and some have never been made.", "series": ["The ions of TaX5, in the gas", "The ions of TaCl₅₋ₙ(NMe2)ₙ, in the gas", "The ions of Ta(NMe2)ₙ, in the gas"], "method": {"structure": "The lowest form found of the neutral, a singlet, from starts that the learned potential OrbMol-v2 proposed. It was relaxed in ωB97X-D3(BJ), in PySCF.", "cross_section": "The binary-encounter-Bethe (BEB) model of Kim and Rudd (Phys. Rev. A 50, 3954), a formula with no fitted constant, on the binding and kinetic energies of Hartree–Fock orbitals from PySCF 2.15.1. Those are in def2-TZVP. The level with the largest share (61%) of the orbital that ωB97X-D3(BJ)'s ion lacks is moved to ωB97M-V's vertical ionisation energy, as is any that lies above that, and the others keep Hartree–Fock's energies, which are often too deep. The rates depend strongly on those levels, so they're rougher than the peak. It's the total over all the ions that a collision gives, but leaves out excitation followed by autoionisation. Orbitals of like energies are listed together. Atoms beyond Ne have that basis uncontracted, and SBKJC core potentials, after Huo and Kim (Chem. Phys. Lett. 319, 576). Ionisation from those cores is left out.", "on_G₀W₀'s_levels": "The same sum, on ωB97X-D3(BJ)'s orbitals in that basis, with their binding energies from PySCF's G₀W₀ (density-fitted, by analytic continuation), and with no level moved. Each estimates a band of the photoelectron spectrum, without spin–orbit coupling, though beyond about 20 eV a real band often breaks up into satellites. Levels that DFT puts deeper than 40 eV only keep DFT's energies, and are marked so. A level's make-up is Löwdin's, in the free atoms' orbitals.", "dipole_and_polarisability": "ωB97M-V without its VV10 term, in PySCF, with all electrons in x2c-TZVPPall and diffuse functions. The polarisability is the electronic part alone, from the dipole in small static fields."}, "checks_against_measurements": ["On 1 measured peak cross section of a transition metal's compound, BEB on Hartree–Fock's levels is off by 0.30 Å² (2.0%), but that is too few to judge. BEB on G₀W₀'s levels is off by 9.7%.", "The rates, and the cross sections away from the peak, aren't checked.", "On 23 measured first photoelectron bands of transition metals' compounds (mostly closed shells), G₀W₀ is off by a mean of 0.25 eV (2.6%) and at most 0.7 eV, which passes the limit of 5% that was set beforehand. Their deeper levels aren't checked.", "On 16 measured polarisabilities (of hydrides, halides, three metallocenes and OsO4), ωB97M-V is off by a mean of 0.31 Å³ (3.6%), which passes the limit of 6% that was set beforehand, as do its trends. It had no case like this one, so this counts as unchecked."], "vertical_ionisation_energy_eV": {"ωB97M-V": 7.14, "PBE0-D3(BJ)": 6.69, "r²SCAN-D4": 6.39, "B2GP-PLYP-D3(BJ)": 7.03}, "Hartree–Fock_orbitals_[binding_eV,kinetic_eV,electrons]": [[8.5, 43.3, 2, "moved to the ionisation energy"], [8.6, 42.1, 2], [9.4, 39.9, 2], [9.6, 39.3, 2], [9.9, 40.1, 2], [11.6, 44.6, 2], [12.1, 42.3, 2], [12.9, 38.4, 4], [13.4, 34.4, 8], [13.6, 35.3, 2], [13.9, 32.9, 2], [14.2, 28.4, 6], [14.6, 27.1, 4], [15.7, 32.8, 6], [16.0, 31.3, 6], [16.4, 31.2, 4], [16.9, 29.5, 4], [17.1, 26.6, 6], [17.3, 25.7, 2], [17.8, 28.2, 2], [22.1, 39.9, 6], [22.6, 39.0, 4], [25.4, 36.8, 8], [25.9, 36.6, 2], [31.7, 47.2, 8], [32.3, 45.7, 2], [50.1, 46.3, 6], [89.0, 36.1, 2], [305.8, 436.0, 20], [422.3, 601.9, 10]], "BEB_cross_section_Å²": {"8 eV": 0.203, "10 eV": 1.05, "12 eV": 2.61, "15 eV": 6.0, "20 eV": 14.9, "30 eV": 28.7, "50 eV": 40.5, "70 eV": 43.3, "100 eV": 42.4, "200 eV": 33.9, "500 eV": 20.0, "1000 eV": 12.1}, "its_peak": {"eV": 76, "Å²": 43.4}, "BEB_rate_coefficient_for_Maxwellian_electrons_m³_per_s": {"kT = 2 eV": {"value": 1.5e-15, "with_the_methods'_highest_and_lowest_ionisation_energies": [1.5e-15, 2e-15]}, "kT = 3 eV": {"value": 9.8e-15, "with_the_methods'_highest_and_lowest_ionisation_energies": [9.8e-15, 1.1e-14]}, "kT = 5 eV": {"value": 5.7e-14, "with_the_methods'_highest_and_lowest_ionisation_energies": [5.7e-14, 6.1e-14]}, "kT = 10 eV": {"value": 2.9e-13, "with_the_methods'_highest_and_lowest_ionisation_energies": [2.9e-13, 3e-13]}}, "on_G₀W₀'s_levels": {"G₀W₀_levels_[binding_eV,kinetic_eV,electrons,make-up]": [[7.4, 44.0, 4, "75% N 2p"], [8.2, 41.0, 2, "62% N 2p"], [8.5, 40.8, 4, "61% N 2p"], [10.2, 46.4, 2, "53% N 2p"], [10.7, 43.8, 2, "43% N 2p"], [11.6, 39.9, 4, "35% N 2p, 28% C 2p"], [12.1, 37.1, 2, "40% C 2p, 27% H 1s"], [12.4, 34.7, 8, "50% C 2p, 33% H 1s"], [12.9, 33.4, 2, "53% C 2p, 34% H 1s"], [13.2, 29.0, 6, "58% C 2p, 38% H 1s"], [13.6, 27.7, 4, "59% C 2p, 38% H 1s"], [14.3, 33.0, 6, "51% C 2p, 23% H 1s"], [14.6, 32.0, 8, "50% C 2p, 23% N 2p"], [15.1, 32.2, 4, "46% C 2p, 25% N 2p"], [15.5, 27.0, 10, "49% C 2p, 23% H 1s"], [16.0, 28.2, 2, "44% C 2p, 26% N 2p"], [19.5, 40.9, 8, "31% H 1s, 22% C 2s"], [19.9, 39.8, 2, "31% H 1s, 23% C 2s"], [22.3, 38.0, 8, "48% C 2s, 32% H 1s"], [22.7, 37.6, 2, "47% C 2s, 31% H 1s"], [26.6, 47.8, 8, "42% N 2s, 27% C 2s"], [27.1, 46.2, 2, "42% N 2s, 26% C 2s"], [44.8, 46.2, 6, "96% Ta 5p", "DFT's"], [79.2, 36.5, 2, "96% Ta 5s", "DFT's"], [279.8, 435.5, 20, "99% C 1s", "DFT's"], [391.2, 601.4, 10, "100% N 1s", "DFT's"]], "BEB_cross_section_Å²": {"8 eV": 0.279, "10 eV": 2.01, "12 eV": 4.2, "15 eV": 9.37, "20 eV": 20.6, "30 eV": 36.5, "50 eV": 48.8, "70 eV": 51.2, "100 eV": 49.5, "200 eV": 38.9, "500 eV": 22.7, "1000 eV": 13.7}, "its_peak": {"eV": 72, "Å²": 51.2}, "BEB_rate_coefficient_for_Maxwellian_electrons_m³_per_s": {"kT = 2 eV": 2.5e-15, "kT = 3 eV": 1.5e-14, "kT = 5 eV": 8.1e-14, "kT = 10 eV": 3.8e-13}, "agreement": "Its first level, at 7.29 eV, is 2% above ωB97M-V's vertical ionisation energy. Its peak is 18% above that on Hartree–Fock's levels, and its rate at kT = 3 eV is 53% above theirs."}, "in_ωB97M-V": {"dipole_moment_D": 0.71, "mean_polarisability_Å³": 33.5}, "atoms_in_ωB97X-D3(BJ)_Å": "Ta 0.000 0.000 0.000; C 0.904 2.557 1.521; N 0.344 1.968 0.325; C -0.032 2.975 -0.646; H 1.767 3.211 1.288; H 1.248 1.774 2.214; H 0.161 3.182 2.059; H -0.502 2.516 -1.527; H -0.750 3.713 -0.235; H 0.856 3.541 -0.991; C -1.655 -1.623 2.072; N -0.631 -1.610 1.051; C -0.018 -2.913 0.888; H -2.155 -0.645 2.131; H -1.235 -1.849 3.074; H -2.427 -2.391 1.866; H -0.762 -3.658 0.540; H 0.415 -3.300 1.832; H 0.793 -2.876 0.147; C 2.963 0.326 0.234; N 1.828 -0.360 0.832; C 2.207 -0.976 2.084; H 3.363 1.118 0.897; H 3.790 -0.382 0.028; H 2.681 0.801 -0.717; H 1.328 -1.392 2.591; H 2.945 -1.790 1.936; H 2.677 -0.241 2.769; C 1.455 -1.399 -2.292; N 0.395 -0.490 -1.887; C -0.340 0.016 -3.035; H 2.162 -0.902 -2.984; H 1.043 -2.284 -2.814; H 2.023 -1.747 -1.419; H -1.159 0.674 -2.714; H -0.779 -0.812 -3.624; H 0.322 0.591 -3.711; C -2.722 1.616 0.380; N -1.962 0.527 -0.191; C -2.850 -0.465 -0.776; H -2.062 2.305 0.922; H -3.266 2.191 -0.396; H -3.485 1.244 1.095; H -3.545 -0.891 -0.026; H -3.466 -0.021 -1.582; H -2.279 -1.300 -1.209", "run_times": ["ωB97X-D3(BJ) relaxations of a neutral species, with its vibrations, and its single points in four functionals and with spin–orbit coupling, and its ions at that structure, its Hartree–Fock orbitals and its dipole in small fields, in PySCF (46 atoms): 5,022 s on 32 vCPUs (AMD EPYC).", "ωB97X-D3(BJ) single points of a neutral and its cation, with the neutral's Hartree–Fock orbitals and G0W0 levels, in PySCF (46 atoms): 2,176 s on 32 vCPUs (AMD EPYC)."]}